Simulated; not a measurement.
{"step": "CH3C(O)CH2O* → CH3C(CH2)O* + O*", "face": "Cu(111)", "about": "Part of a network of reactions for the thermal atomic layer deposition of Cu on itself. The slab was cut from the crystal at rev-vdW-DF2's lattice (a = 3.608 Å), and is 6.2 Å thick, with its lowest 50% of atoms held. In rev-vdW-DF2's tests of this slab with Cl, CO and an adatom, a finer k-mesh than the energies' moved an energy of adsorption by up to 0.02 eV (1.4%), a wider cell (where the site was the same) by 0.03 eV (2.2%), and more held layers by 0.04 eV (3.0%), where the percentages are of those energies' mean size.", "method": "Plane-wave PAW DFT in our DFT code. rev-vdW-DF2 made the structures and vibrations, from starts that learned potentials proposed, and r²SCAN+rVV10, optB88-vdW and RPBE are single points on those structures. optB88-vdW is close kin to rev-vdW-DF2, so their agreement shows little, and RPBE has no dispersion, so it binds large fragments too weakly. A star marks what is adsorbed. Each fragment is alone in its cell on a clean face, where a film that grows is crowded and rough. Energies are electronic, with no zero-point energy unless they say so. The slab is Cu64, with its lowest 32 atoms held, in a cell of 0.90 nm² by 25 Å, with a dipole correction. Its k-mesh is 2×2 shifted for structures and 4×4 shifted for energies, which are extrapolated from a Gaussian smearing of 0.2 eV. Each energy had a search for lower electronic states. rev-vdW-DF2's also tested for a magnet, and the other methods have spin only where it found one. Wavenumbers are with the slab held still, so by the reduced mass the stretch of a bond to one of its atoms is too low, by up to about half where that atom is much the lighter. Reactants and products are each at their lowest found, and apart, from runs that aren't among those timed here. Atoms count as bonded within 1.22 times the sum of their covalent radii plus 0.1 Å, and hollows of different stacking aren't told apart.", "search": "The learned potential PET-MAD began 18 scans and 40 guesses with the bonds half made, and refined the lowest, which it also tried at 24 other places. Another learned potential climbed from 32 copies of the lowest tops. DFT tried 3 of the lowest paths, and a lower one may exist. Moves between sites and conformers are taken to be faster than the step. One calculator jumped between all these structures, which is the likely cause of any warning on its trajectory's energy.", "known_errors": ["Against 15 barriers of small molecules on Ru, Rh, Ir and NiAl, derived from measurements (three are those of functionals that match molecular beams, one of them RPBE), the mean absolute error was 0.41 eV (46% of the mean size) in rev-vdW-DF2, 0.50 (55%) in r²SCAN+rVV10, 0.35 (39%) in optB88-vdW and 0.16 (18%) in RPBE. On average rev-vdW-DF2 put the 7 from the gas 0.56 eV (77%) too low, the 5 splittings on the surface 0.29 eV (31%) too low and the 3 recombinations 0.28 eV (22%) too high. In rev-vdW-DF2, 29 differences between them of over 0.2 eV (0.87 on average) were 58% off, and 86% had the right sign. So rev-vdW-DF2 missed our pass mark (0.2 eV and 25%, with differences under 50% off and 85% right in sign). RPBE met it. Trends between faces are barely tested. No measured case had a halogen, a precursor or a large ligand, or was on Mo or a silicide.", "A random 162 steps were searched again on PET-MAD alone, about three times as hard and from another seed. In rev-vdW-DF2 its top was over 0.1 eV lower (about 14% of a typical barrier) in 24, and that much higher in 11. Only 10 of the lower ones were converged saddles that lead to the products, and those were at most 0.5 eV lower.", "As a test of the program alone, VASP made r²SCAN+rVV10 single points on the same structures for 1099 steps of smaller fragments without spin. Its barriers differed from our DFT code's by a mean 0.004 eV (0.6% of their mean size), and by at most 0.03."], "outcome": "The top is a saddle that was converged on DFT's forces, with a negative curvature along its mode. DFT relaxations from its two sides gave the structures before and after it. Those could stop at 0.05 eV/Å, so either may be a shelf and no true minimum.", "top_above_the_reactants_eV": {"rev-vdW-DF2": 0.99, "r²SCAN+rVV10": 1.04, "optB88-vdW": 0.95, "RPBE": 1.23, "range": "0.28 eV, 27% of their mean size (0.09 eV without RPBE)"}, "reaction_energy_eV": {"rev-vdW-DF2": 0.24, "r²SCAN+rVV10": 0.01, "optB88-vdW": 0.25, "RPBE": 0.58, "range": "0.57 eV, 211% of their mean size (0.24 eV without RPBE)", "signs": "too near zero to tell"}, "rates": {"about": "By transition-state theory, at kT/h over the highest in free energy of the top and the two sides, with no tunnelling, diffusion or count of equivalent paths. Where two fragments meet, a constant is per site, and is to be multiplied by both coverages. The adsorbate's atoms vibrate harmonically on a rigid slab, with imaginary modes and those under 50 cm⁻¹ raised to that, which understates the entropy of what is loosely bound.", "°C": [200, 300, 400], "forward": {"rev-vdW-DF2_zero_point_change_to_the_top_eV": -0.07, "rev-vdW-DF2_prefactor_over_the_top_at_300_°C_per_s": "1.6e+12", "log10_rate_constant_per_s": {"rev-vdW-DF2": [2.4, 4.2, 5.4], "r²SCAN+rVV10": [1.9, 3.7, 5.0], "optB88-vdW": [2.8, 4.5, 5.7], "RPBE": [-0.1, 2.1, 3.6], "range": [2.9, 2.4, 2.1], "range_without_RPBE": [0.9, 0.8, 0.7]}}, "backward": {"rev-vdW-DF2_zero_point_change_to_the_top_eV": -0.01, "rev-vdW-DF2_prefactor_over_the_top_at_300_°C_per_s": "7.2e+12", "log10_rate_constant_per_s": {"rev-vdW-DF2": [5.0, 6.4, 7.4], "r²SCAN+rVV10": [2.0, 3.9, 5.3], "optB88-vdW": [5.5, 6.8, 7.8], "RPBE": [6.1, 7.3, 8.2], "range": [4.1, 3.4, 2.9], "range_without_RPBE": [3.5, 2.9, 2.5]}}}, "in_rev-vdW-DF2": {"apart": {"CH3C(O)CH2O*": "O to 1 Cu; O to 3 Cu", "CH3C(CH2)O*": "C to 1 Cu (×2); O to 2 Cu", "O*": "O to 3 Cu"}, "along_the_path": {"before": {"eV_against_the_top_on_the_structures_mesh": -0.96, "parting_C7–O10_Å": 1.39, "bonded": "O to 1 Cu; O to 3 Cu"}, "top": {"eV_against_the_top_on_the_structures_mesh": 0.0, "parting_C7–O10_Å": 1.98, "bonded": "O to 2 Cu; O to 3 Cu"}, "after": {"eV_against_the_top_on_the_structures_mesh": -0.49, "parting_C7–O10_Å": 4.34, "bonded": "O to 3 Cu (×2)"}}, "at_the_top": {"bonds_to_the_slab_Å": {"O6–Cu(s)": [2.1, 2.16], "O10–Cu(s)": [1.95, 1.95, 1.98]}, "own_bonds_Å": {"C1–C5": 1.49, "C5–O6": 1.31, "C5–C7": 1.4}, "bader_charge_e": -1.07, "bader_charges_e": {"C1": 0.01, "C5": 0.68, "O6": -1.12, "C7": 0.09, "O10": -0.9}, "work_function_eV": {"clean": 5.02, "with_it": 4.34}, "d_band_centre_of_the_bonded_atoms_when_clean_eV": -2.44, "largest_move_of_a_slab_atom_Å": 0.13, "wavenumbers_cm-1": "372i 63 91 128 139 154 188 271 320 358 419 506 536 783 844 942 965 985 1013 1295 1305 1339 1395 1421 1455 2811 2974 3044 3058 3155", "structure_Å": "C1 0.00 0.00 3.25; H2 -0.60 0.46 4.04; H3 0.52 -0.89 3.63; H4 -0.68 -0.36 2.45; C5 0.98 0.96 2.65; O6 1.80 0.48 1.75; C7 0.93 2.34 2.89; H8 0.25 2.72 3.66; H9 1.80 2.94 2.66; O10 0.02 2.89 1.23; Cu(s) 1.24 -0.76 0.07; Cu(s) 2.58 1.48 0.07; Cu(s) -0.11 1.44 -0.07; Cu(s) -1.38 3.73 0.11; Cu(s) 1.29 3.73 0.02"}}, "run_times": ["a search for a fragment's poses with the learned potential PET-MAD (74 atoms): 1,209 s on 16 vCPUs (Intel Xeon).", "a search for a step's saddles with the learned potential PET-MAD (74 atoms): 2,225 s on 16 vCPUs (Intel Xeon).", "rev-vdW-DF2 search for a saddle and its ends in our DFT code, with the learned potential PET-MAD choosing the steps (74 atoms): 3,294 s on 16 vCPUs (Intel Xeon).", "rev-vdW-DF2 relaxation of a slab in our DFT code (64 atoms): 33 s on 16 vCPUs (AMD EPYC).", "rev-vdW-DF2 single point on a slab in our DFT code, with a search for lower electronic states, 3 runs (64 to 74 atoms): 22 to 364 s each on 16 vCPUs (AMD EPYC).", "r²SCAN+rVV10 single point on a slab in our DFT code, with a search for lower electronic states, 2 runs (64 to 74 atoms): 210 to 246 s each on 16 vCPUs (AMD EPYC).", "optB88-vdW single point on a slab in our DFT code, with a search for lower electronic states, 2 runs (64 to 74 atoms): 66 to 73 s each on 16 vCPUs (AMD EPYC, Intel Xeon).", "RPBE single point on a slab in our DFT code, with a search for lower electronic states, 2 runs (64 to 74 atoms): 50 to 155 s each on 16 vCPUs (AMD EPYC, Intel Xeon).", "searches for saddles and their ends with a learned potential, and not DFT (74 atoms): 28 s on one shared H100.", "rev-vdW-DF2 force constants of an adsorbate by finite differences in our DFT code, 2 runs (74 atoms): 421 to 939 s each on 16 vCPUs (AMD EPYC, Intel Xeon)."]}